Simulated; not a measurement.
{"formula": "SrNb7O9", "space_group": "P4/mmm", "property": "relaxed structure and formation energy", "method": {"name": "r²SCAN", "program": "dft", "known_error": "On oxides and halides in our tests, it missed measured formation enthalpies by 0.07 eV per atom and volumes by 1% on average. Its competing phases and elements may have used any of our builds. Put on one zero, their energies agreed within 0.13 meV per atom in nine of ten, but about one magnetic run in fifty ended in another state."}, "notes": ["A learned potential took the relaxation's first steps, and DFT finished it. No distortion of lower symmetry was looked for, except any that an order of spins or orbitals brings, so the crystal may be unstable against one.", "The hull is built from a list of measured and predicted phases of these elements, in the same method. Most of those were relaxed by a learned potential and then loosely by DFT, which in a few left the potential's cell as it was.", "In our tests the cohesive energies of 22 transition metals missed by 0.4 eV per atom on average, and a compound carries its elements' errors in proportion.", "The states at the Fermi level are averaged over about 0.1 eV.", "A label such as Nb1 counts that element's sites, in the structure's order.", "The formation energy is relative to fcc Sr (ferromagnetic in r²SCAN, unlike the real metal; the moments lower that metal by about 8 meV per Sr atom), bcc Nb and O₂ molecules.", "Our list of phases has no other structure of this formula, so none was compared."], "values": {"formation_energy_eV_per_atom": -2.498, "energy_above_hull_meV_per_atom": 0, "cohesive_energy_eV_per_atom": 6.76, "band_gap_eV": 0.0, "states_at_fermi_level_per_eV_per_atom": 0.23, "unenhanced_sommerfeld_coefficient_mJ_per_K2_per_mol_of_atoms": 0.54, "density_g_per_cm3": 6.77, "volume_Å3_per_atom": 12.72, "magnetic_order": "none", "dimensions_of_bonding": 3, "is_polar": false, "nearest_neighbours_Å": {"Nb–O": 2.04, "Sr–O": 2.84}, "neighbours": {"Sr": "12 O (8 at 2.84 and 4 at 2.96 Å) [SrO₁₂ cuboctahedron]", "Nb1 and Nb3": "4 O at 2.10 to 2.13 Å and 8 Nb at 2.88 to 2.99 Å", "Nb2": "5 O (1 at 2.04 and 4 at 2.10 Å) and 4 Nb at 2.88 Å [NbO₅ square pyramid]", "O1": "2 Nb at 2.04 Å (180° apart) and 4 Sr at 2.96 Å", "O2 and O3": "4 Nb at 2.10 to 2.13 Å", "O4": "3 Nb at 2.10 Å and 2 Sr at 2.84 Å"}, "shortest_distances_of_other_pairs_Å": {"Sr–Nb": 3.6}, "lowest_mixture_of_other_formulas": [{"formula": "NbO", "space_group": "Pm-3m", "share_of_atoms": 0.588, "formation_energy_eV_per_atom": -2.218, "structure_is_from": "the Materials Project"}, {"formula": "SrNb2O4", "space_group": "Pbcm", "share_of_atoms": 0.412, "formation_energy_eV_per_atom": -2.891, "structure_is_from": "the Materials Project"}], "energy_above_that_mixture_meV_per_atom": -2}, "structure": {"cell": {"a": 4.19, "c": 12.312}, "sites": [["Sr", "1a", 0, 0, 0], ["Nb", "1d", 0.5, 0.5, 0.5], ["Nb", "2h", 0.5, 0.5, 0.1658], ["Nb", "4i", 0, 0.5, 0.3266], ["O", "1c", 0.5, 0.5, 0], ["O", "2e", 0, 0.5, 0.5], ["O", "2g", 0, 0, 0.3329], ["O", "4i", 0, 0.5, 0.1557]], "relaxed_in": "r²SCAN", "before_relaxation": {"source": "a guess, made by putting other elements into another crystal's structure, and relaxing or resizing it with learned potentials", "space_group": "P4/mmm", "cell": {"a": 4.199, "c": 12.348}, "sites": [["Sr", "1a", 0, 0, 0], ["Nb", "1d", 0.5, 0.5, 0.5], ["Nb", "2h", 0.5, 0.5, 0.1657], ["Nb", "4i", 0, 0.5, 0.3258], ["O", "1c", 0.5, 0.5, 0], ["O", "2e", 0, 0.5, 0.5], ["O", "2g", 0, 0, 0.3333], ["O", "4i", 0, 0.5, 0.1552]]}}, "notes_on_the_results": {"notes": ["Through its 12 O, Sr shares faces with 4 Sr and 8 Nb, and corners with 4 Sr and 8 Nb. Through its 4 O, Nb1 shares corners with 12 Nb (Nb–O–Nb 90 to 180°). Through its 5 O, Nb2 shares faces with 4 Sr, and corners with 9 Nb (Nb–O–Nb 87 to 180°). Through its 4 O, Nb3 shares corners with 2 Sr and 11 Nb (Nb–O–Nb 87 to 180°).", "The relaxed crystal is itself among the listed phases, one built by analogy with a form of BaNb₇O₉.", "No lower state came from starting with parallel or opposed spins."]}, "run_times": {"relaxation_and_ground_state": ["The learned potential PET-MAD, first guess at the structure, which DFT may not use (17 atoms): 13 s on 4 vCPUs (AMD EPYC).", "r²SCAN single point, 15 runs (17 atoms): from 11 s (100 k-points, light settings) to 31 s (100 k-points, spin-polarised, light settings) on 4 vCPUs (AMD EPYC), summing to 4.3 min.", "r²SCAN single point, 6 runs (34 atoms, spin-polarised, light settings): from 10 s (50 k-points) to 20 s (75 k-points) on 16 vCPUs (AMD EPYC), summing to 86 s.", "r²SCAN relaxation, 2 runs (17 atoms): 10 s (243 k-points, 5 steps) and 13 s (392 k-points, 4 steps) on 16 vCPUs (AMD EPYC).", "r²SCAN single point with band energies (17 atoms, 196 k-points, bands at 121 k-points): 11 s on 16 vCPUs (AMD EPYC).", "Together these used 50 vCPU-minutes."]}}